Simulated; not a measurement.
{"formula": "SrGeO3", "space_group": "P2_12_12_1", "property": "spin–orbit splittings at the band edges", "method": {"name": "r²SCAN with spin–orbit coupling", "program": "dft", "known_error": "In our tests on 11 semiconductors with no atom heavier than tellurium, r²SCAN's split-off energies were typically 5% under the measured ones (in Carrier and Wei, arXiv:cond-mat/0403409), while its gaps are usually too narrow, and its spin splittings have had only one test against measurement (Sakano et al., arXiv:1205.3005)."}, "notes": ["The bands, and so the gap, were made self-consistent with spin–orbit coupling, with no atom moved.", "Coordinates of k are in the reciprocal axes of the conventional cell.", "The remaining notes are on the crystal's structure and ground state.", "The gap in r²SCAN is typically 20 to 30% too narrow, by our tests."], "caution": "The crystal's structure or ground state is in some doubt; see the notes after the results.", "structure": {"cell": {"a": 4.379, "b": 5.532, "c": 12.379}, "sites": [["Sr", "4a", 0.2186, 0.1742, 0.3635], ["Ge", "4a", 0.1769, 0.8152, 0.5806], ["O", "4a", 0.2292, 0.2841, 0.9453], ["O", "4a", 0.2308, 0.1236, 0.585], ["O", "4a", 0.2523, 0.3805, 0.1855]], "relaxed_in": "r²SCAN", "starting_structure": "a guess, made by putting other elements into another crystal's structure, and relaxing or resizing it with learned potentials"}, "values": {"r²SCAN_gap_without_the_coupling_eV": 4.3, "r²SCAN_gap_with_the_coupling_eV": 4.3, "valence_top_at": "zone-boundary point k = (0.5, 0, 0)", "conduction_bottom_at": "Γ", "valence_spin_splitting_meV": 0, "conduction_spin_splitting_meV": 0, "conduction_spin_splitting_coefficient_α_eV_Å": "under 0.05"}, "measured": ["Measured on SrGeO3 (cubic perovskite, Pm-3m): band gap 2.7 eV.", "Measured on SrGeO3 (cubic perovskite, Pm-3m): band gap 2.8 eV."], "ground_state": {"method": "r²SCAN", "program": "dft", "energy_above_hull_meV_per_atom": 38, "magnetic_order": "none"}, "notes_on_the_results": {"notes": ["Without the coupling, neither edge is a threefold level that lies clear of the other bands, so no split-off energy is given.", "Spins at the valence edge: the band's two branches lie within 1 meV of each other. At the zone-boundary point k = (0.5, 0, 0) the level is fourfold, or nearly, so no one linear coefficient describes it.", "Spins at the conduction edge: the band's two branches lie within 1 meV of each other. Near Γ they have no splitting that is linear in k, or one with a coefficient under 0.05 eV Å.", "The remaining notes are on the crystal's structure and ground state.", "The crystal lies 38 meV per atom above another structure of this formula, a measured one (COD 1530475) in space group P-1."]}, "run_times": {"this_property": ["r²SCAN+SOC single point with band energies (20 atoms, 32 k-points, with a search for the band edges over many further k-points): 2.3 min on 16 vCPUs (AMD EPYC)."]}}